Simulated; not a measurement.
{"material": "amorphous Zr₆₇Si₃₃ oxynitride with 22% N", "nominal_atomic_percent": {"N": 14.15, "O": 50.16, "Si": 11.78, "Zr": 23.91}, "how_its_cells_were_made": "The learned potential PET-MAD-S 1.6 cooled 6 melts of about 99 atoms (starting temperature 3700 to 4300 K) at 82 to 95 K/ps, with its pressure corrected to DFT's, to 45% of their starting temperature, and then to 300 K in a few ps. VASP, in r²SCAN+rVV10 without spin, then relaxed each glass's atoms and volume at 0 K. Springs kept the hot anions from pairing. So fast a quench leaves more disorder than a real glass has, and the composition may really crystallise or unmix.", "cell": "Number 3 of 6. One cell's values scatter about the glass's.", "atoms_in_the_cell": {"N": 14, "O": 49, "Si": 12, "Zr": 23}, "structure": {"method": "A learned potential's quench, last relaxed in r²SCAN+rVV10 by our DFT code.", "cubic_cell_side_angstrom": 10.587, "positions_angstrom": {"N": [[3.95, 9.18, 7.46], [4.48, 3.12, 3.09], [4.96, 3.56, 5.74], [0.01, 7.34, 3.19], [3.44, 6.33, 8.26], [7.91, 6.96, 2.59], [6.94, 3.59, 3.95], [6.14, 3.07, 8.21], [8.31, 3.57, 6.29], [9.41, 8.57, 0.97], [9.25, 8.88, 8.86], [1.5, 8.13, 8.36], [0.34, 10.22, 2.68], [5.58, 2.69, 0.58]], "O": [[10.03, 4.93, 2.09], [5.42, 9.06, 5.08], [10.5, 0.43, 5.28], [8.89, 4.0, 8.83], [5.78, 6.16, 6.65], [2.87, 5.96, 5.56], [0.18, 4.83, 7.39], [0.9, 0.12, 7.68], [8.38, 6.44, 7.42], [10.36, 2.05, 2.09], [7.63, 7.64, 5.25], [9.02, 5.43, 4.46], [1.87, 1.97, 4.33], [3.33, 7.51, 2.58], [2.24, 5.03, 2.55], [1.06, 9.69, 10.42], [3.29, 1.62, 7.68], [0.01, 6.32, 9.72], [3.81, 3.57, 9.44], [2.86, 10.49, 2.11], [5.88, 5.73, 9.23], [0.31, 2.69, 10.08], [9.63, 0.49, 10.53], [4.6, 5.61, 1.11], [0.97, 4.64, 4.77], [8.21, 5.57, 0.1], [1.78, 4.69, 10.3], [5.93, 0.41, 7.04], [8.69, 9.44, 3.47], [5.1, 5.78, 3.73], [7.18, 0.83, 9.83], [0.01, 2.41, 7.27], [9.61, 2.91, 4.14], [3.81, 0.43, 5.35], [7.32, 1.06, 4.48], [2.43, 3.98, 6.97], [3.63, 8.03, 10.37], [2.43, 1.32, 9.95], [6.42, 8.61, 10.13], [6.64, 8.36, 7.56], [5.68, 7.85, 2.01], [5.65, 10.42, 2.48], [4.41, 10.44, 10.04], [7.93, 1.01, 1.87], [2.21, 8.63, 4.8], [8.71, 0.61, 7.24], [8.41, 2.97, 0.38], [2.16, 2.58, 1.67], [0.75, 6.76, 6.23]], "Si": [[8.29, 1.37, 0.34], [9.55, 3.71, 7.4], [9.97, 8.8, 2.57], [5.35, 4.17, 4.12], [7.13, 7.05, 6.63], [10.29, 0.81, 6.85], [4.83, 10.02, 6.23], [8.46, 3.94, 4.64], [9.34, 6.17, 3.05], [10.02, 9.44, 10.26], [4.67, 6.59, 2.38], [1.43, 5.17, 6.22]], "Zr": [[4.73, 4.69, 7.64], [9.27, 0.93, 3.56], [10.17, 7.14, 7.97], [6.73, 2.27, 6.17], [6.09, 1.85, 2.63], [4.37, 9.49, 1.24], [5.1, 7.63, 8.87], [2.17, 6.71, 9.79], [3.71, 3.79, 1.18], [2.47, 10.1, 8.8], [6.97, 4.08, 9.86], [10.08, 4.48, 0.04], [1.94, 10.43, 3.98], [2.64, 7.7, 6.72], [1.88, 6.63, 3.77], [1.88, 2.99, 8.89], [3.24, 2.36, 5.76], [7.58, 9.96, 8.42], [4.93, 1.76, 9.39], [0.91, 3.46, 3.1], [7.7, 7.39, 0.66], [1.08, 1.0, 0.96], [6.87, 8.6, 3.72]]}}, "density": {"method": "The volume that VASP's r²SCAN+rVV10 gave after the learned potential's quench.", "known_error": "It was 4% from the measured density (root mean square) in 45 oxide glasses and dense films.", "g_per_cm3": 4.78}, "thermal_conductivity": {"method": "Calculated by the harmonic theory of Allen and Feldman, in r²SCAN+rVV10 without spin, by our plane-wave PAW DFT code. That relaxed the cell's atoms again at its volume, to 0.003 eV/Å, and found its force constants by perturbation theory, at 500 eV and Γ. They were interpolated to 4×4×4 wavevectors, with the long-ranged forces of the Born charges. A mode's diffusivity sums its couplings to the others by the heat flux, and we gave that sum's delta function a Gaussian's standard deviation of 1.3 meV, which is four spacings of the lower half of the modes. The modes have Bose–Einstein statistics, and the structure is frozen at every temperature. Anharmonicity, the long free paths of sound waves, any electrons' heat and a film's interfaces are left out.", "known_error": "It usually reads low, and it failed its check on films. For about 55 bulk oxide glasses at room temperature, it gave a median 0.8 of the measured value, and 0.65 to 1.1 for eight in ten. About a quarter of those were measured as diffusivities, which we multiplied by our own heat capacities. For 19 oxide and nitride films the median was 0.8 too, but that range was 0.5 to 1.6, and it predicted the changes between one laboratory's films no better than assuming none. In–Zn and In–Ga–Zn oxides read 0.45 to 0.75, and no oxide of Hf or Zr could be checked. Other temperatures are nearly unchecked, and the cold values can be much lower still, as Si₃N₄'s was at 100 K.", "at_300_k_w_per_m_k": 0.984, "along_x_y_and_z_at_300_k_w_per_m_k": [0.965, 1.05, 0.935], "by_temperature_w_per_m_k": {"100 K": 0.465, "150 K": 0.664, "200 K": 0.807, "250 K": 0.91, "300 K": 0.984, "400 K": 1.08, "500 K": 1.13, "600 K": 1.16}}, "dielectric_response": {"method": "Perturbation theory in r²SCAN+rVV10 by our DFT code, on a shifted 2×2×2 mesh, with the ions' part from the harmonic modes at Γ. One soft mode can dominate that part in a cell.", "known_error": "These weren't themselves checked against measurements. In 356 oxide cells both constants were a median 2% above those of a method in VASP, whose static constant erred by about 25% against measured oxides. That one was 1.6 to 1.8 times too high for five of nine films with much La or Zr, and only 0.4 to 0.6 of the four highest measured constants, those of Nb₂O₅, SrTa₂O₆, LaLuO₃ and a bismuth borate.", "electronic_dielectric_constant": 4.64, "static_dielectric_constant": 21.8, "mean_born_charges_e": {"N": -2.84, "O": -2.4, "Si": 3.64, "Zr": 4.95}}, "run_times": ["r²SCAN+rVV10 relaxation, perturbation theory with a field and Allen–Feldman sums in our DFT code (98 atoms): 447 s on 16 vCPUs (AMD EPYC)."]}